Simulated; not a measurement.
{"formula": "Pd9InBi2", "space_group": "P4/mmm", "property": "relaxed structure and formation energy", "method": {"name": "r²SCAN", "program": "dft", "known_error": "On alloys and other crystals with few anions or none in our tests, it missed measured formation enthalpies by 0.05 eV per atom and volumes by 1.5% on average. Its competing phases and elements may have used any of our builds. Put on one zero, their energies agreed within 0.13 meV per atom in nine of ten, but about one magnetic run in fifty ended in another state."}, "notes": ["A learned potential took the relaxation's first steps, and DFT finished it. No distortion of lower symmetry was looked for, except any that an order of spins or orbitals brings, so the crystal may be unstable against one.", "The hull is built from a list of measured and predicted phases of these elements, in the same method. Most of those were relaxed by a learned potential and then loosely by DFT, which in a few left the potential's cell as it was.", "In our tests the cohesive energies of 22 transition metals missed by 0.4 eV per atom on average, and a compound carries its elements' errors in proportion.", "Without spin–orbit coupling, which lowers free atoms of Tl, Pb, Bi and Po, the cohesive energy is too high.", "The states at the Fermi level are averaged over about 0.1 eV.", "A label such as Pd1 counts that element's sites, in the structure's order.", "The formation energy is relative to fcc Pd (ferromagnetic in r²SCAN, unlike the real metal; the moments lower that metal by about 10 meV per Pd atom), tetragonal In and rhombohedral Bi.", "Our list of phases has no other structure of this formula, so none was compared."], "values": {"formation_energy_eV_per_atom": -0.334, "energy_above_hull_meV_per_atom": 4, "cohesive_energy_eV_per_atom": 3.99, "band_gap_eV": 0.0, "states_at_fermi_level_per_eV_per_atom": 0.31, "unenhanced_sommerfeld_coefficient_mJ_per_K2_per_mol_of_atoms": 0.74, "density_g_per_cm3": 12.29, "volume_Å3_per_atom": 16.79, "magnetic_order": "none", "formation_energy_with_spin_orbit_eV_per_atom": -0.296, "band_gap_with_spin_orbit_eV": 0.0, "states_at_fermi_level_with_spin_orbit_per_eV_per_atom": 0.38, "dimensions_of_bonding": 3, "is_polar": false, "nearest_neighbours_Å": {"Pd–In": 2.82, "Pd–Pd": 2.82, "Pd–Bi": 2.86}, "neighbours": {"Pd1": "8 Pd at 2.82 Å and 4 In at 2.88 Å [cuboctahedron]", "Pd2": "8 Pd (4 at 2.87 and 4 at 2.88 Å) and 4 Bi at 2.93 Å [cuboctahedron]", "Pd3": "8 Pd (4 at 2.87 and 4 at 2.92 Å) and 4 Bi at 2.88 Å [cuboctahedron]", "Pd4": "8 Pd (2 at 2.82, 4 at 2.88 and 2 at 2.92 Å), 2 In at 2.82 Å and 2 Bi at 2.86 Å [cuboctahedron]", "In": "12 Pd (8 at 2.82 and 4 at 2.88 Å) [cuboctahedron]", "Bi": "12 Pd (4 at 2.86, 4 at 2.88 and 4 at 2.93 Å) [cuboctahedron]"}, "shortest_distances_of_other_pairs_Å": {"In–Bi": 3.97}, "lowest_mixture_of_other_formulas": [{"formula": "Pd6InBi", "space_group": "P4/mmm", "share_of_atoms": 0.667, "formation_energy_eV_per_atom": -0.388, "structure_is_from": "Alexandria"}, {"formula": "Pd3Bi", "space_group": "Pmma", "share_of_atoms": 0.333, "formation_energy_eV_per_atom": -0.239, "structure_is_from": "the Materials Project"}], "energy_above_that_mixture_meV_per_atom": 4}, "structure": {"cell": {"a": 4.071, "c": 12.155}, "sites": [["Pd", "1a", 0, 0, 0], ["Pd", "2e", 0, 0.5, 0.5], ["Pd", "2g", 0, 0, 0.3337], ["Pd", "4i", 0, 0.5, 0.1611], ["In", "1c", 0.5, 0.5, 0], ["Bi", "2h", 0.5, 0.5, 0.3266]], "relaxed_in": "r²SCAN", "before_relaxation": {"source": "a calculated one from the Alexandria database", "space_group": "P4/mmm", "cell": {"a": 4.105, "c": 12.294}, "sites": [["Pd", "1a", 0, 0, 0], ["Pd", "2e", 0, 0.5, 0.5], ["Pd", "2g", 0, 0, 0.3335], ["Pd", "4i", 0, 0.5, 0.1613], ["In", "1c", 0.5, 0.5, 0], ["Bi", "2h", 0.5, 0.5, 0.3264]]}}, "notes_on_the_results": {"notes": ["The values with spin–orbit coupling rest on a further run, with no atom moved. All the others leave it out. In our tests on four compounds of Pb, formation energies lay 0.12 eV per atom below measured enthalpies on average without the coupling, and 0.03 below with it. The coupling's change in the states at the Fermi level is only rough, above all near a band's edge, since its tetrahedra aren't corrected for the bands' curvature.", "The relaxed crystal is itself among the listed phases, one from Alexandria.", "No lower state came from starting with parallel spins."]}, "run_times": {"relaxation_and_ground_state": ["The learned potential PET-MAD, first guess at the structure, which DFT may not use (12 atoms): 11 s on 4 vCPUs (Intel Xeon).", "r²SCAN single point, 5 runs (12 atoms): from 11 s (50 k-points, spin-polarised) to 22 s (144 k-points, spin-polarised, light settings) on 4 vCPUs (AMD EPYC), summing to 81 s.", "r²SCAN relaxation (12 atoms, 243 k-points, 5 steps): 13 s on 16 vCPUs (AMD EPYC).", "r²SCAN single point with band energies (12 atoms, 256 k-points, bands at 130 k-points): 15 s on 16 vCPUs (AMD EPYC).", "r²SCAN single point with density of states (12 atoms, 147 k-points, 1,176-point k-mesh for the density of states): 16 s on 16 vCPUs (AMD EPYC).", "r²SCAN+SOC single point with density of states (12 atoms, 147 k-points, 1,176-point k-mesh for the density of states): 39 s on 16 vCPUs (AMD EPYC).", "Together these used 28 vCPU-minutes."]}}